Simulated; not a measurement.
{"formula": "Cs2LiAmAt6", "space_group": "Fm-3m", "property": "magnetic ground state among collinear orders", "method": {"name": "r²SCAN+rVV10", "program": "dft", "known_error": "On compounds of Ce, Yb and the actinides in our tests, it told rightly whether a magnet has a net moment or is an antiferromagnet in 29 of 41, and gave moments to 30 of 43 that have no magnetic order. Its competing phases and elements may have used any of our builds. Put on one zero, their energies agreed within 0.13 meV per atom in nine of ten, but about one magnetic run in fifty ended in another state."}, "notes": ["The moments are spins alone, and a site's is that within a sphere whose radius is about 0.4 of its atom's shortest bond.", "The values with spin–orbit coupling rest on a further run, with no atom moved and the spins started along c. All the others leave it out.", "Nearly all the compounds of Am and At from which the hull is built are copies of like elements' compounds, so a missing competing phase is likelier than usual.", "Spin–orbit coupling, left out unless a result names it, is strong in At. In our r²SCAN tests it raised four astatides' formation energies by 0.2 eV per At atom, lowered KAtF₄'s by as much, and narrowed the astatides' gaps by up to 0.9 eV.", "A partly filled 5f shell has several states in r²SCAN, and a calculation can end in one that is up to 0.1 eV per atom above the lowest, with another gap and another ranking of the magnetic orders. In our tests, r²SCAN's volumes for metals with moments on americium ran from 4 to 15% too large. In our tests against measurement, r²SCAN bound trivalent americium too weakly, by about 0.8 eV for each Am atom, and tetravalent by 0.4. So it can make americium divalent where it really isn't.", "The moments on americium are the spins alone, without the orbital moment. In trivalent americium, the usual kind, the orbital moment cancels the spin, so americium may really have no moment.", "The fillings of the 5f orbitals in these states weren't compared, so some of the difference between them may not be a coupling of the spins."], "caution": "Some of these results are doubtful; see the notes after them.", "values": {"magnetic_order": "antiferromagnetic", "kind_of_order_is_decided_in_this_method": false, "net_moment_μB_per_formula_unit": 0.0, "site_moments_μB": {"Am": [6.13, -6.13], "At": [0.04, -0.04]}, "with_spin_orbit": {"sizes_of_spin_moments_μB": {"Am": 6.06}}, "without_it_on_the_same_k_points": {"sizes_of_spin_moments_μB": {"Am": 6.14}}, "list_of_orders": [{"order": "the ground state's order (spins opposed in 7/12 of the Am–Am pairs at 8.68 Å)", "energy_meV_per_magnetic_atom": -16.0}, {"order": "parallel spins", "energy_meV_per_magnetic_atom": 0}, {"order": "spins opposed in 2/3 of the Am–Am pairs at 8.68 Å", "energy_meV_per_magnetic_atom": 9.6}, {"order": "spins opposed in half of the Am–Am pairs at 8.68 Å", "energy_meV_per_magnetic_atom": 10.4}]}, "structure": {"cell": {"a": 12.276}, "sites": [["Cs", "8c", 0.25, 0.25, 0.25], ["Li", "4a", 0, 0, 0], ["Am", "4b", 0.5, 0.5, 0.5], ["At", "24e", 0.2432, 0, 0]], "relaxed_in": "r²SCAN+rVV10", "starting_structure": "a guess, made by putting other elements into another crystal's structure, with its cell estimated from like compounds, by learned potentials and a fit to DFT's volumes"}, "ground_state": {"method": "r²SCAN+rVV10", "program": "dft", "energy_above_hull_meV_per_atom": 19}, "notes_on_the_results": {"notes": ["Its opposed spins lie so far apart that its lead over parallel ones probably comes from another filling of the orbitals, and not from their coupling, so the kind of order isn't decided.", "By their coarse meshes of k-points, the list's energies can be several meV off.", "Spins are opposed in 7/12 of the Am–Am pairs at 8.68 Å and in half at 12.28 Å. With its spins parallel, the net moment is 6.00 μB per formula unit, which counts the spin outside the spheres too.", "This is the lowest state found from four collinear starts. The list's distances and energies, per Am, are from rougher runs with fewer k-points, on the structure relaxed from parallel spins. With the full k-points, this state lies 25 meV per Am below parallel spins. Relaxing the crystal in its magnetic order failed or led to another order, so its structure is not its own minimum.", "In r²SCAN+rVV10, a gap as narrow as this crystal's is often half the real one, or less."]}}